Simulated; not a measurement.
{"formula": "MgAg3Zn8", "space_group": "P3m1", "property": "orbital make-up of the electronic states", "method": {"name": "r²SCAN, with Löwdin's projections of the states", "program": "our DFT code", "known_error": "In our tests on 61 crystals, our DFT code and VASP agreed within 0.05 eV on a centre and 1 point on a share nine times in ten, but another choice of orbitals often changes a share by 10 to 60% of itself, and typically moves a centre by 0.1 eV, or by 0.3 for an early metal's d and 0.7 for a metal's p."}, "notes": ["Our DFT code projects the states on free atoms' orbitals, made orthogonal by Löwdin's method, and our own script averages over energy, so counts and shares are approximate.", "A shell's centre is the mean energy of the middle 80% of its filled states, over all its element's atoms, and its marks are the means around their 10% and 90% points. Its count includes its share of the bonds, so a formally empty shell has one too.", "In our tests against measurement (in arXiv:1505.05245 and arXiv:2007.11150), r²SCAN put the d states of Zn and Cd 1.6 to 3.2 eV too high.", "Energies are from the Fermi level, and states are counted down to −12 eV, or −17 for Zn 3d. A shell may have gaps between its marks, so its centre is a mean and needn't be a level. Weight in a distant band can pull a mark far out, and the centre too.", "Densities of states are of both spins, and are converged to about 5%, except beside narrow peaks and in dips. Those at the Fermi level are averaged over about 0.1 eV, so beside a steep edge they take in its tail."], "caution": "Some of these results are doubtful; see the notes after them.", "structure": {"cell": {"a": 5.046, "c": 8.285}, "sites": [["Mg", "1a", 0, 0, 0], ["Ag", "1a", 0, 0, 0.3718], ["Ag", "1b", "1/3", "2/3", 0.4995], ["Ag", "1b", "1/3", "2/3", 0.882], ["Zn", "1c", "2/3", "1/3", 0.4406], ["Zn", "1c", "2/3", "1/3", 0.9392], ["Zn", "3d", 0.497, 0.503, 0.1923], ["Zn", "3d", 0.8366, 0.1634, 0.6884]], "relaxed_in": "r²SCAN", "starting_structure": "a calculated one from the Alexandria database"}, "values": {"filled_shells": {"Ag 4d": {"electrons_per_atom": 9.9, "centre_eV": -5.21, "lower_mark_eV": -6.2, "upper_mark_eV": -4.3}, "Zn 3d": {"electrons_per_atom": 10.0, "centre_eV": -8.09, "lower_mark_eV": -8.7, "upper_mark_eV": -7.5}}, "states_at_the_fermi_level_per_eV_per_atom": 0.2, "mean_states_per_eV_per_atom_in_ranges_from_the_fermi_level": {"−1.5 to 0 eV": 0.25, "−0.3 to 0 eV": 0.19, "0 to 0.3 eV": 0.19, "0 to 1.5 eV": 0.21}, "shares_at_the_fermi_level_percent": {"Ag 4d": 4, "Zn 3d": 2, "the rest": 94}, "states_at_the_fermi_level_per_eV_per_atom_of_its_element": {"Ag 4d": 0.036, "Zn 3d": 0.005}}, "ground_state": {"method": "r²SCAN", "program": "our DFT code", "energy_above_hull_meV_per_atom": 3, "magnetic_order": "none"}, "notes_on_the_results": {"notes": ["Within 1.5 eV of the Fermi level the density of states, per eV and atom and averaged over about 0.1 eV, is highest (0.30) at −1.00 eV. Within 1.5 eV of the Fermi level it is lowest (0.14) at +1.05 eV.", "The rest of the states lies in shells that aren't named, such as most elements' outer s, or in no orbital, as between the atoms. At the Fermi level it is so large that the named shells are a poor description. Most metals' empty p shells aren't projected on, so their neighbours' counts and shares take in part of that weight."]}, "run_times": {"this_property": ["Our DFT code, r²SCAN single point with density of states (12 atoms, 320 k-points, 1,800-point k-mesh for the density of states): 29 s on 16 vCPUs (AMD EPYC)."]}}